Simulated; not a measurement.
{"formula": "AgCu2ZrCl8", "space_group": "P-1", "property": "refractive index and optical absorption", "method": {"name": "r²SCAN+rVV10 by independent particles, moved to HSE06's gap, without excitons, local fields, phonons or spin–orbit coupling", "program": "dft", "known_error": "We have no test on magnets, and in our tests on 54 other crystals with direct gaps over 1.2 eV, it missed the refractive index measured below the gap by 3% on average."}, "notes": ["The onsets share the error of HSE06's gap. In our tests on 44 magnetic insulators of 3d metals, HSE06 missed the measured gap, mostly an edge of absorption, by 0.7 eV on average, and was usually too wide.", "The remaining notes are on the crystal's structure and ground state.", "r²SCAN binds monovalent Cu in halides too weakly against divalent Cu and the metal, by 0.3 to 0.5 eV for each Cu atom in our tests against measurement. So it makes the real CuCl, CuBr and CuI unstable, and halides with less Cu too stable.", "Without a U, the gap in r²SCAN+rVV10 of a compound with moments on an open d shell can be several times too narrow.", "r²SCAN+rVV10 can choose the wrong magnetic order, or give one to a crystal that really has none."], "caution": "Some of these results are doubtful; see the notes after them.", "structure": {"cell": {"a": 6.127, "b": 6.43, "c": 7.841, "alpha": 70.79, "beta": 88.58, "gamma": 75.23}, "sites": [["Ag", "1a", 0, 0, 0], ["Cu", "2i", 0.4533, 0.3531, 0.1783], ["Zr", "1b", 0, 0, 0.5], ["Cl", "2i", 0.1063, 0.2171, 0.6737], ["Cl", "2i", 0.0947, 0.2698, 0.2114], ["Cl", "2i", 0.3921, 0.7542, 0.5372], ["Cl", "2i", 0.4249, 0.7344, 0.0668]], "relaxed_in": "r²SCAN+rVV10", "starting_structure": "a calculated one from the Alexandria database"}, "values": {"refractive_index_at_long_wavelengths": 2.29, "electronic_permittivity": 5.25, "refractive_index_at_589_nm": 1.94, "refractive_index_at_589_nm_by_polarisation": {"at 38° from b": 1.84, "at 42° from c": 1.9, "at 38° from a": 2.08}, "birefringence_at_long_wavelengths": 0.404, "birefringence_at_589_nm": 0.237, "abbe_number": null, "onset_of_direct_absorption_at_1_per_μm_eV": 1.04, "onset_above_band_gap_eV": 0.0, "onset_of_direct_absorption_at_10_per_μm_eV": 1.11, "direct_absorption_at_589_nm_per_μm": 1.2, "efficiency_of_an_ideal_solar_cell_0.5_μm_thick_by_direct_absorption_percent": 27.2}, "ground_state": {"method": "r²SCAN+rVV10", "program": "dft", "energy_above_hull_meV_per_atom": 22, "magnetic_order": "antiferromagnetic"}, "notes_on_the_results": {"notes": ["Every transition is moved up by 0.59 eV, which makes the least direct gap 1.04 eV, as in HSE06. That is also its band gap.", "The transition across r²SCAN+rVV10's least direct gap is weak: its Kane energy 2|p|²/m is 0.04 eV, as a mean over polarisations. No transition at that point up to 3.0 eV higher has a mean Kane energy of 1 eV. But absorption is strong just above that gap, so the transition across the least direct gap doesn't describe the edge.", "The polarisations' onsets lie close together: their spread, from where one reaches 1 per μm to where all do, is 0.06 eV.", "Up to 8 eV, the mean ε₂, smoothed by 0.1 eV, has peaks of 6.7 at 1.2 eV, 2.5 at 3.4 eV and 2.9 at 5.6 eV.", "Light of 589 nm lies above the direct gap, so the index there is the real part of a complex one, which we haven't tested and which can change fast with the wavelength. The mean index rises by 0.2268 from 656 to 486 nm, for an Abbe number of 4.1, which doesn't count, since the crystal absorbs at or near those wavelengths.", "Sunlight (AM1.5G) offers 46.2 mA/cm² above the band gap of 1.04 eV, of which a film 500 nm thick on a mirror, with no reflection at its front, absorbs 39.8. With only the radiative loss of a perfect absorber with that gap, a film's efficiency would be 27.2%. That is as uncertain as the absorption near the edge.", "The shift exceeds the gap that it corrects, so the strength of the absorption near the edge is uncertain. Where that absorption is strong, the index is uncertain too, even at long wavelengths. In a magnet one shift for all transitions is crude, and those within an ion's own shell, which colour many such crystals, are missing."]}, "run_times": {"this_property": ["HSE06 single point with band energies (24 atoms, 18 k-points, bands at 7 k-points, spin-polarised): 2.5 min on 32 vCPUs (Intel Xeon).", "r²SCAN+rVV10 single point with independent-particle optics (24 atoms, 72 k-points, 36-point k-mesh for the optics, 239 bands, k·p interpolation between the k-points, spin-polarised): 2.5 min on 16 vCPUs (Intel Xeon).", "r²SCAN+rVV10 single point with independent-particle optics (24 atoms, 72 k-points, 1 k-point for the optics, 40 empty bands, spin-polarised): 2.1 min on 16 vCPUs (Intel Xeon).", "Together these used 2.5 vCPU-hours."]}}